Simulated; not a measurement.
{"formula": "C3H10N2TeZn", "space_group": "Pbcm", "property": "band gap", "method": {"name": "HSE06, without phonons or spin–orbit coupling, but for the values that name the coupling", "program": "dft", "known_error": "In our tests on crystals other than halides to which it gave 4 to 6 eV, HSE06 missed 14 measured band gaps by 0.4 eV on average, nearly always too narrow, and 28 edges of absorption by as much, either way."}, "notes": ["The change that spin–orbit coupling makes to the gap is from HSE06 made self-consistent with it.", "Coordinates of k are in the reciprocal axes of the conventional cell."], "structure": {"cell": {"a": 9.835, "b": 6.961, "c": 10.195}, "sites": [["N", "8e", 0.2053, 0.0432, 0.108], ["H", "4d", 0.3893, 0.2523, 0.25], ["H", "4d", 0.4812, 0.578, 0.25], ["H", "8e", 0.1765, 0.4966, 0.5151], ["H", "8e", 0.1846, 0.1868, 0.1163], ["H", "8e", 0.3705, 0.6436, 0.6204], ["H", "8e", 0.4078, 0.0752, 0.0399], ["Zn", "4d", 0.0881, 0.9063, 0.25], ["C", "4d", 0.4082, 0.097, 0.25], ["C", "8e", 0.353, 0.0119, 0.1231], ["Te", "4d", 0.154, 0.5469, 0.25]], "relaxed_in": "r²SCAN+rVV10", "starting_structure": "a measured one from the Crystallography Open Database"}, "values": {"band_gap_eV": 4.27, "gap_type": "indirect", "valence_top_at": "zone-boundary point k = (0, 0.5, 0)", "conduction_bottom_at": "Γ", "least_direct_gap_eV": 4.33, "least_direct_gap_at": "Γ", "band_gap_with_spin_orbit_eV": 4.19, "gap_type_with_spin_orbit": "direct, or nearly so", "least_direct_gap_with_spin_orbit_eV": 4.19}, "ground_state": {"method": "r²SCAN+rVV10", "program": "dft", "energy_above_hull_meV_per_atom": 51, "band_gap_eV": 3.6, "band_gap_with_spin_orbit_eV": 3.53, "magnetic_order": "none"}, "run_times": {"this_property": ["HSE06 single point with band energies (68 atoms, 12 k-points, bands at 7 k-points): 27 s on 32 vCPUs (AMD EPYC).", "HSE06 single point with band energies (68 atoms, 8 k-points, bands at 1 k-point): 25 s on 16 vCPUs (AMD EPYC).", "HSE06+SOC single point with band energies (68 atoms, 8 k-points, bands at 1 k-point): 99 s on 32 vCPUs (AMD EPYC).", "Together these used 74 vCPU-minutes."]}}